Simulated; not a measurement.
{"formula": "Sr3SiO5", "space_group": "P4/ncc", "property": "relaxed structure and formation energy", "method": {"name": "r²SCAN", "program": "dft", "known_error": "On oxides and halides in our tests, it missed measured formation enthalpies by 0.07 eV per atom and volumes by 1% on average. Its competing phases and elements may have used one too. Put on one zero, their energies agreed within 0.13 meV per atom in nine of ten, but about one magnetic run in fifty ended in another state."}, "notes": ["A learned potential took the relaxation's first steps, and DFT finished it. No distortion of lower symmetry was looked for, except any that an order of spins or orbitals brings, so the crystal may be unstable against one.", "The hull is built from a list of measured and predicted phases of these elements, in the same method. Most of those were relaxed by a learned potential and then loosely by DFT, which in a few left the potential's cell as it was.", "A label such as Sr1 counts that element's sites, in the structure's order.", "The formation energy is relative to fcc Sr (ferromagnetic in r²SCAN, unlike the real metal; the moments lower that metal by about 8 meV per Sr atom), diamond Si and O₂ molecules.", "The gap in r²SCAN is typically 20 to 30% too narrow, by our tests."], "values": {"formation_energy_eV_per_atom": -3.219, "energy_above_hull_meV_per_atom": 6, "cohesive_energy_eV_per_atom": 5.91, "band_gap_eV": 4.65, "gap_is_direct": false, "least_direct_gap_eV": 4.67, "density_g_per_cm3": 4.72, "volume_Å3_per_atom": 14.49, "magnetic_order": "none", "dimensions_of_bonding": 3, "is_polar": false, "nearest_neighbours_Å": {"Si–O": 1.63, "Sr–O": 2.47}, "neighbours": {"Sr1": "10 O at 2.47 to 3.20 Å", "Sr2": "8 O (6 at 2.50 to 2.63 and 2 at 3.02 Å)", "Si": "4 O at 1.63 Å [SiO₄ tetrahedron, angles 105 to 112°]", "O1": "6 Sr (1 at 2.47, 4 at 2.55 and 1 at 2.92 Å)", "O2": "1 Si at 1.63 Å and 5 Sr (3 at 2.50 to 2.63 and 2 at 3.02 to 3.20 Å)"}, "shortest_distances_of_other_pairs_Å": {"Sr–Si": 3.27, "Sr–Sr": 3.58}, "lowest_mixture_of_other_formulas": [{"formula": "Sr2SiO4", "space_group": "P2_1/c", "share_of_atoms": 0.778, "formation_energy_eV_per_atom": -3.296, "structure_is_from": "the Materials Project"}, {"formula": "SrO", "space_group": "Fm-3m", "share_of_atoms": 0.222, "formation_energy_eV_per_atom": -2.976, "structure_is_from": "the Materials Project"}], "energy_above_that_mixture_meV_per_atom": 6}, "measured": ["Measured at an unlisted temperature: a = 6.951 Å and c = 10.761 Å (Porras-Vázquez et al., Chemistry of Materials, 2008; COD 4001112). The relaxed volume is 0.3% larger. In the measured cell, the relaxed fractional coordinates put every atom within 0.06 Å of its measured place.", "Measured: volume 14.32 Å³/atom (diffraction)."], "structure": {"origin_choice": 2, "cell": {"a": 6.954, "c": 10.789}, "sites": [["Sr", "4c", 0.25, 0.25, 0.0088], ["Sr", "8f", 0.0615, 0.9385, 0.25], ["Si", "4b", 0.75, 0.25, 0], ["O", "4c", 0.25, 0.25, 0.2797], ["O", "16g", 0.0911, 0.6519, 0.4079]], "relaxed_in": "r²SCAN", "before_relaxation": {"source": "a measured one from the Crystallography Open Database", "space_group": "P4/ncc", "origin_choice": 2, "cell": {"a": 6.951, "c": 10.761}, "sites": [["Sr", "4c", 0.25, 0.25, 0.0086], ["Sr", "8f", 0.0625, 0.9375, 0.25], ["Si", "4b", 0.75, 0.25, 0], ["O", "4c", 0.25, 0.25, 0.2752], ["O", "16g", 0.0947, 0.6454, 0.4089]]}}, "notes_on_the_results": {"notes": ["Through its 10 O, Sr1 shares faces with 8 Sr, edges with 4 Sr and 4 Si, and corners with 10 Sr. Through its 8 O, Sr2 shares faces with 9 Sr, edges with 2 Si, and corners with 6 Sr and 2 Si. Through its 4 O, Si shares edges with 8 Sr, and corners with 4 Sr.", "Only estimates put some other structures of this formula higher, so one may still be lower. They rest partly on a stored DFT result in the DFT code's r²SCAN+rVV10, shifted by a fit to the scale of the DFT code's r²SCAN, and partly on a structure that a learned potential relaxed, and DFT didn't. The nearest are in space groups I4/mcm and P6_3mc, and are estimated to lie about 5 and 40 meV per atom higher.", "The relaxed crystal is itself among the listed phases, one from the Materials Project, and the Materials Project or the COD lists a sample in its space group.", "No moments survive from a start with parallel spins.", "The band gap is indirect, from M to Γ. The least direct gap lies at Γ."]}, "run_times": {"relaxation_and_ground_state": ["The learned potential PET-MAD, first guess at the structure, which DFT may not use (36 atoms): 14 s on 4 vCPUs (AMD EPYC).", "r²SCAN single point, 2 runs (36 atoms): 11 s (36 k-points, spin-polarised) and 11 s (72 k-points) on 16 vCPUs (AMD EPYC).", "r²SCAN relaxation (36 atoms, 36 k-points, 5 steps): 9 s on 16 vCPUs (AMD EPYC).", "r²SCAN single point with band energies, 2 runs (36 atoms, 36 k-points): 11 s (bands at 14 k-points) and 15 s (bands at 34 k-points) on 16 vCPUs (AMD EPYC).", "Together these used 16 vCPU-minutes."]}}